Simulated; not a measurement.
{"reaction": "Ir(hfac)(cod) + H2 → IrH(cod) + Hhfac", "what": "Exchange of hfac in (1,5-cyclooctadiene)(hexafluoroacetylacetonato)iridium with H2, in the gas", "ligands": {"hfac": "hexafluoroacetylacetonato", "cod": "1,5-cyclooctadiene"}, "about": "Each species is calculated as one uncharged molecule in vacuum, in its lowest form found, whatever its form in a real solid, liquid or vapour. Molecules are chosen to fill series, and some have never been made.", "series": ["Exchange of X in Ir(cod)X with H2, in the gas"], "method": {"program": "The DFT code, in Gaussian basis sets, with all electrons and scalar relativity (X2C).", "structures": "Shapes, conformers and spins were searched with the learned potential OrbMol-v2. The lowest few of each spin were then relaxed in PBE0-D3(BJ), which also gave the harmonic vibrations. That used x2c-TZVPPall on C and H, and the energies' basis on other atoms.", "energies": "Single points on those structures, each with a search for lower electronic states, in x2c-TZVPPall (quadruple zeta from K on) with added diffuse functions, and with no counterpoise correction. Open shells are unrestricted, and so is a singlet where that lowers it. Each species has the spin that is lowest in ωB97M-V, which is the main method. ωB97M(2) is a double hybrid. Its second-order term can fail badly for a partly filled d shell, above all in the first row.", "thermal_terms": "An ideal gas at 1 bar, of rigid rotors with PBE0-D3(BJ)'s unscaled harmonic vibrations. The entropy of modes under about 100 cm⁻¹ is damped by Grimme's formula. Only one conformer counts, so entropies and free energies of floppy molecules are rough. All the methods share these terms, and the spin–orbit shift.", "charges_and_bond_orders": "Intrinsic charges and spin populations come from the DFT code's own form of intrinsic atomic orbitals, and bond orders are Wiberg–Mayer indices in similar orbitals.", "spin_orbit_coupling": "Its shift is that of self-consistent two-component PBE0, in a triple-zeta basis with spin–orbit core potentials on heavy atoms. A light degenerate radical has its first-order lowering instead, and a free F, Cl or Br atom has its hydride's shift plus that lowering (an atom's from the DFT code's built-in PBE atom)."}, "check_against_measurements": "This reaction counts as unchecked, as the check had too few cases like it. On 30 measured exchange enthalpies (nearly all the mean, per ligand, of replacing all of a centre's halides, methyls or hydrides with HF or water), ωB97M-V is off by a mean of 5 kJ/mol (11%), and passes the marks that were set beforehand.", "check_of_the_search": "Of 139 random reactions that were searched again, with 2.5 times the effort and other random starts, 0 of 263 species and 2 of 32 saddles came out over 4 kJ/mol lower. The largest fall in a barrier was 41 kJ/mol (13%). The reaction enthalpies moved by a mean of 0.1 kJ/mol (0.04%). That leaves out 1 whose repeat hadn't ended.", "products_less_reactants": {"enthalpy_at_298_K_kJ_per_mol": {"ωB97M-V": 208.3, "PBE0-D3(BJ)": 197.4, "r²SCAN-D4": 213.6, "ωB97M(2)": 223.3}, "agreement": "The 4 values agree on its sign. They span 26 kJ/mol, or 12% of ωB97M-V's.", "its_parts_kJ_per_mol": {"ωB97M-V electronic energy": 201.2, "spin–orbit shift": -2.4, "PBE0-D3(BJ) zero-point energy": 17.2, "heating to 298 K": -7.6}, "PBE0-D3(BJ)_entropy_at_298_K_J_per_mol_K": 91, "ωB97M-V_Gibbs_energy_at_1_bar_kJ_per_mol": {"298 K": 181, "500 K": 161, "700 K": 142}, "D3(BJ)_dispersion's_part_of_PBE0's_value_kJ_per_mol": 15.2}, "barrier": {"path": "One step, in the reactant's spin, in which one molecule of the co-reactant binds to the centre, and passes a hydrogen to the leaving ligand's donor atom. No other mechanism was searched, and one may be faster. Oxidative addition followed by reductive elimination, a common path on a centre with d electrons to spare, wasn't searched.", "search": "It's the lowest found in 24 tries with the learned potential OrbMol-v2, refined in PBE0-D3(BJ). Only the potential's own saddle, which lies close by, was followed downhill to both sides.", "check_against_measurements": "This kind of step is unchecked, as the check had no such case. A check on 9 measured activation energies (of β-hydride elimination from alkyls of B, Al and Ga, and of the decay of SiH4, Si2H6 and GeH4) missed its marks, as only 5 gave a saddle in PBE0. With ωB97M-V added for such saddles, 9 of the same cases give one, and ωB97M-V is off by a mean of 10 kJ/mol (6.3%), and most on Si2H6, whose saddle lies under its products. Its changes between like molecules are 83% off, and too few are clear for a verdict.", "notes": ["In enthalpy the saddle lies below the separate products, so parting those takes more than this barrier."], "from_the_separate_reactants_to_the_saddle_without_tunnelling": {"enthalpy_at_298_K_kJ_per_mol": {"ωB97M-V": 105.1, "PBE0-D3(BJ)": 85.6, "r²SCAN-D4": 88.2, "ωB97M(2)": 108.6}, "agreement": "The 4 values agree on its sign. They span 23 kJ/mol, or 22% of ωB97M-V's.", "its_parts_kJ_per_mol": {"ωB97M-V electronic energy": 103.4, "spin–orbit shift": 0.3, "PBE0-D3(BJ) zero-point energy": 7.8, "heating to 298 K": -6.4}, "PBE0-D3(BJ)_entropy_at_298_K_J_per_mol_K": -107, "ωB97M-V_Gibbs_energy_at_1_bar_kJ_per_mol": {"298 K": 137, "500 K": 160, "700 K": 185}, "D3(BJ)_dispersion's_part_of_PBE0's_value_kJ_per_mol": -6.0}, "saddle_in_PBE0-D3(BJ)": {"imaginary_wavenumber_cm⁻¹": 941, "breaking": [{"bond": "H–H", "length_Å": 1.042, "order": 0.38}, {"bond": "Ir–O", "length_Å": 3.076, "order": 0.06}], "forming": [{"bond": "O–H", "length_Å": 1.264, "order": 0.35}, {"bond": "Ir–H", "length_Å": 1.676, "order": 0.39}], "moving_hydrogen's_intrinsic_charge_e": 0.23, "centre's_intrinsic_charge_e": 0.56, "atoms_Å": "Ir 0.000 0.000 0.000; F -2.862 -4.335 2.750; C -3.043 -3.593 1.656; F -4.348 -3.363 1.533; F -2.648 -4.316 0.605; C -2.258 -2.270 1.685; O -2.574 -1.516 0.731; C -1.358 -2.083 2.725; C -0.453 -1.031 2.867; C 0.278 -0.895 4.216; F 0.088 0.323 4.719; F 1.592 -1.067 4.038; F -0.127 -1.783 5.124; O -0.087 -0.156 2.054; H -1.378 -2.812 3.518; C 2.652 1.125 -1.038; C 1.521 1.779 -1.840; C 0.249 0.974 -1.827; C 0.168 -0.423 -2.045; C 1.371 -1.276 -2.403; C 2.006 -1.910 -1.163; C 1.863 -1.050 0.062; C 2.131 0.321 0.131; H 3.324 1.900 -0.666; H 3.258 0.484 -1.680; H 1.842 1.975 -2.871; H 1.292 2.754 -1.402; H -0.640 1.558 -2.054; H -0.781 -0.805 -2.409; H 1.060 -2.064 -3.091; H 2.100 -0.673 -2.946; H 1.513 -2.862 -0.954; H 3.062 -2.143 -1.343; H 1.868 -1.596 1.004; H 2.311 0.736 1.118; H -1.632 0.287 -0.247; H -1.854 -0.570 0.303"}}, "rates": {"method": "Transition-state theory for this one path, with no tunnelling or recrossing, for a free precursor molecule in 100 Pa of the co-reactant. It's capped where the step or its reverse would outrun the collisions of hard spheres 5 Å across. Oxidative addition followed by reductive elimination, a common path on a centre with d electrons to spare, wasn't searched. It's the forward rate alone, in the high-pressure limit, so a small molecule at a reactor's pressure can be far slower, and a surface far faster. The rates aren't checked against measurements, and an error of 10 kJ/mol changes one 8-fold at 300 °C. The methods share their entropies, whose error can be tenfold too, and isn't in the spread.", "200 °C": {"log10_of_the_rate_per_s": {"ωB97M-V": -11.5, "PBE0-D3(BJ)": -10.3, "r²SCAN-D4": -12.1, "ωB97M(2)": -13.2}, "spread_across_methods_in_powers_of_ten": 2.9, "in_ωB97M-V": {"set_by": "the products' parting", "ΔH_kJ_per_mol": 204, "log10_of_the_prefactor_of_exp(−ΔH/RT)_per_s": 11.0}}, "300 °C": {"log10_of_the_rate_per_s": {"ωB97M-V": -7.5, "PBE0-D3(BJ)": -6.5, "r²SCAN-D4": -8.0, "ωB97M(2)": -8.9}, "spread_across_methods_in_powers_of_ten": 2.4, "in_ωB97M-V": {"set_by": "the products' parting", "ΔH_kJ_per_mol": 202, "log10_of_the_prefactor_of_exp(−ΔH/RT)_per_s": 10.9}}, "400 °C": {"log10_of_the_rate_per_s": {"ωB97M-V": -4.7, "PBE0-D3(BJ)": -3.9, "r²SCAN-D4": -5.2, "ωB97M(2)": -5.9}, "spread_across_methods_in_powers_of_ten": 2.0, "in_ωB97M-V": {"set_by": "the products' parting", "ΔH_kJ_per_mol": 200, "log10_of_the_prefactor_of_exp(−ΔH/RT)_per_s": 10.8}}}, "species": [{"species": "Ir(hfac)(cod)", "name": "(1,5-cyclooctadiene)(hexafluoroacetylacetonato)iridium", "formula": "C13H13F6IrO2", "spin": "singlet", "spins_tried": ["singlet", "triplet"], "starts_relaxed": {"by the learned potential": 54, "by DFT, until clearly higher": 4}, "in_PBE0-D3(BJ)": {"bonds_to_the_centre": [{"ligand": "hfac", "count": 1, "binds": "by 2 of its 2 possible donor atoms", "distances_Å": {"Ir–O": [2.05, 2.051]}, "sum_of_those_bonds'_orders": 0.7, "ligand's_intrinsic_charge_e": -0.55}, {"ligand": "cod", "count": 1, "binds": "by 4 of its 4 possible donor atoms", "distances_Å": {"Ir–C": [2.086, 2.086, 2.098, 2.098]}, "sum_of_those_bonds'_orders": 2.35, "ligand's_intrinsic_charge_e": -0.15}], "angles_degrees": {"O–Ir–O": [90], "O–Ir–cod": [135]}, "centre's_charge_e": {"intrinsic": 0.71, "Bader": 0.75}, "dipole_moment_D": 2.4, "highest_filled_level_eV": -6.27, "orbital_gap_eV": 3.55, "zero_point_energy_kJ_per_mol": 661.4, "entropy_at_298_K_J_per_mol_K": 609, "strongest_harmonic_infrared_bands_[cm⁻¹,km/mol]": [[1199, 464], [1225, 162], [1239, 503], [1284, 415], [1671, 324]], "atoms_Å": "Ir 0.000 0.000 0.000; F -2.210 -3.753 1.763; C -1.427 -4.015 0.717; F -0.294 -4.550 1.172; F -2.040 -4.932 -0.033; C -1.128 -2.723 -0.055; O -0.554 -1.862 0.657; C -1.502 -2.641 -1.391; C -1.282 -1.517 -2.178; C -1.733 -1.544 -3.645; F -2.617 -0.573 -3.871; F -0.688 -1.348 -4.449; F -2.301 -2.701 -3.987; O -0.745 -0.426 -1.862; H -1.987 -3.492 -1.839; C 2.534 1.560 -0.167; C 2.434 1.245 1.327; C 1.315 0.261 1.613; C 0.009 0.652 1.982; C -0.471 2.076 2.085; C -0.075 2.912 0.865; C 0.003 2.062 -0.388; C 1.198 1.475 -0.860; H 2.992 2.543 -0.331; H 3.195 0.832 -0.644; H 3.379 0.826 1.677; H 2.277 2.156 1.907; H 1.636 -0.722 1.947; H -0.561 -0.060 2.576; H -0.108 2.539 3.012; H -1.560 2.049 2.163; H 0.882 3.410 1.029; H -0.806 3.708 0.715; H -0.761 2.265 -1.135; H 1.256 1.286 -1.930"}}, {"species": "H2", "name": "hydrogen", "formula": "H2", "smiles": "[H][H]", "spin": "singlet"}, {"species": "IrH(cod)", "name": "(1,5-cyclooctadiene)hydridoiridium", "formula": "C8H13Ir", "spin": "singlet", "spins_tried": ["singlet", "triplet"], "starts_relaxed": {"by the learned potential": 46, "by DFT, until clearly higher": 3}, "in_PBE0-D3(BJ)": {"bonds_to_the_centre": [{"ligand": "H", "count": 1, "distances_Å": {"Ir–H": 1.63}, "bond_order": 0.69, "relaxed_force_constant_N_per_m": 239, "ligand's_intrinsic_charge_e": -0.3}, {"ligand": "cod", "count": 1, "binds": "by 4 of its 4 possible donor atoms", "distances_Å": {"Ir–C": [2.034, 2.036, 2.142, 2.17]}, "sum_of_those_bonds'_orders": 2.44, "ligand's_intrinsic_charge_e": -0.18}], "angles_degrees": {"H–Ir–cod": [136]}, "centre's_charge_e": {"intrinsic": 0.48, "Bader": 0.39}, "dipole_moment_D": 1.94, "highest_filled_level_eV": -5.77, "orbital_gap_eV": 4.04, "zero_point_energy_kJ_per_mol": 500.0, "entropy_at_298_K_J_per_mol_K": 384, "strongest_harmonic_infrared_bands_[cm⁻¹,km/mol]": [[2064, 292], [3022, 75], [3067, 66], [3105, 50], [3128, 44]], "atoms_Å": "Ir 0.000 0.000 0.000; H -0.891 0.044 -1.364; C 0.561 1.829 2.297; C 0.890 2.667 1.054; C 0.480 1.966 -0.230; C 1.383 1.125 -0.980; C 2.792 0.808 -0.557; C 2.893 0.365 0.911; C 1.637 -0.329 1.386; C 0.589 0.345 2.030; H 1.239 2.091 3.118; H -0.444 2.082 2.640; H 1.957 2.898 1.015; H 0.377 3.627 1.121; H -0.281 2.487 -0.806; H 1.235 1.092 -2.056; H 3.149 0.000 -1.201; H 3.452 1.664 -0.748; H 3.098 1.224 1.553; H 3.746 -0.305 1.026; H 1.723 -1.399 1.566; H -0.053 -0.251 2.680"}}, {"species": "Hhfac", "name": "hexafluoroacetylacetone (enol)", "formula": "C5H2F6O2", "smiles": "O=C(/C=C(\\O)C(F)(F)F)C(F)(F)F", "spin": "singlet"}], "run_times": ["search over shapes, conformers and spins, with the learned potential OrbMol-v2, 4 runs (2 to 35 atoms): 10 to 466 s each on 4 vCPUs (AMD EPYC, Intel Xeon).", "PBE0-D3(BJ) relaxations and vibrations, in the DFT code (35 atoms): 2,834 s on 16 vCPUs (AMD EPYC).", "single points in four functionals, with PBE0's charges and bond orders, in the DFT code, 2 runs (35 to 37 atoms): 447 to 496 s each on 16 vCPUs (AMD EPYC).", "PBE0-D3(BJ) relaxations and vibrations, in the DFT code (2 atoms): 3 s on 4 vCPUs (AMD EPYC).", "single points in four functionals, with PBE0's charges and bond orders, in the DFT code (2 atoms): 10 s on 4 vCPUs (AMD EPYC).", "PBE0-D3(BJ) relaxations and vibrations, in the DFT code, 2 runs (15 to 22 atoms): 81 to 439 s each on 8 vCPUs (AMD EPYC).", "single points in four functionals, with PBE0's charges and bond orders, in the DFT code, 2 runs (15 to 22 atoms): 58 to 618 s each on 8 vCPUs (AMD EPYC).", "PBE0 single points without and with spin–orbit coupling, in the DFT code, 2 runs (35 to 37 atoms): 36 to 42 s each on 16 vCPUs (AMD EPYC).", "PBE0 single points without and with spin–orbit coupling, in the DFT code (2 atoms): 3 s on 4 vCPUs (AMD EPYC).", "PBE0 single points without and with spin–orbit coupling, in the DFT code, 2 runs (15 to 22 atoms): 8 to 22 s each on 8 vCPUs (AMD EPYC).", "search for the saddle point, with the learned potential OrbMol-v2 (37 atoms): 845 s on 4 vCPUs (AMD EPYC).", "PBE0-D3(BJ) saddle search and vibrations, in the DFT code (37 atoms): 2,448 s on 16 vCPUs (AMD EPYC)."]}